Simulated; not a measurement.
{"formula": "Na3AsBr6", "space_group": "P2_1/c", "property": "effective masses", "method": {"name": "r²SCAN+rVV10 without spin–orbit coupling or phonons, as the bare bands' conductivity masses, averaged over each edge's carriers at 300 K", "program": "The DFT code and BoltzTraP2 26.3.1", "known_error": "We have no test on bands as narrow as its holes', whose masses depend strongly on the functional, and whose real carriers often hop as small polarons, while in our tests the electrons' masses of 12 semiconductors were 8% off HSE06's."}, "notes": ["A carrier's mass is the harmonic mean over directions.", "The distance to the next band is the least at one k-point, among the states within 0.1 eV of the edge.", "Coordinates of k are in the reciprocal axes of the conventional cell.", "The remaining notes are on the crystal's structure and ground state.", "The gap of a halide in r²SCAN+rVV10 is typically 25 to 35% too narrow, by our tests."], "structure": {"cell": {"a": 6.944, "b": 7.539, "c": 12.434, "beta": 123.35}, "sites": [["Na", "2a", 0, 0, 0], ["Na", "4e", 0.2045, 0.0996, 0.7453], ["As", "2d", 0.5, 0, 0.5], ["Br", "4e", 0.1193, 0.1749, 0.4317], ["Br", "4e", 0.2661, 0.6975, 0.4272], ["Br", "4e", 0.4096, 0.0501, 0.2639]], "relaxed_in": "r²SCAN+rVV10", "starting_structure": "a calculated one from the Alexandria database"}, "values": {"electron_mass_mₑ": 1.3, "electron_masses_by_direction_mₑ": {"along b": 0.73, "at 14° from the normal to the bc plane": 1.6, "at 14° from c": 4.4}, "electron_density_of_states_mass_mₑ": 1.6, "effective_density_of_conduction_states_at_300_K_per_cm3": 5.1e+19, "conduction_bottom_at": "zone-boundary point k = (0.5, 0, 0)", "distance_to_the_next_conduction_band_eV": 0.02, "hole_mass_mₑ": 3.7, "hole_masses_by_direction_mₑ": {"at 3° from the normal to the ab plane": 1.9, "at 3° from a": 5.5, "along b": 13}, "hole_density_of_states_mass_mₑ": 8.0, "effective_density_of_valence_states_at_300_K_per_cm3": 5.7e+20, "valence_top_at": "near k = (0.04, 0.19, 0.36)", "distance_to_the_next_valence_band_eV": 0.0}, "ground_state": {"method": "r²SCAN+rVV10", "program": "dft", "energy_above_hull_meV_per_atom": 43, "magnetic_order": "none"}, "run_times": {"this_property": ["r²SCAN+rVV10 single point with band energies, 6 runs (20 atoms, 24 k-points): from 12 s (bands at 26 k-points) to 77 s (bands at 320 k-points) on 16 vCPUs (Intel Xeon), summing to 3.8 min.", "r²SCAN+rVV10 single point with band energies (20 atoms, 24 k-points, bands at 1 k-point): 20 s on 4 vCPUs (Intel Xeon).", "BoltzTraP2, band interpolation and Boltzmann transport (20 atoms, 10 bands, 516 irreducible k-points): 13 s on 4 vCPUs (AMD EPYC).", "Together these used 64 vCPU-minutes."]}}